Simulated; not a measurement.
{"formula": "PrHAt2", "space_group": "R3m", "property": "band gap", "method": {"name": "HSE06, without phonons or spin–orbit coupling, but for the values that name the coupling", "program": "our DFT code", "known_error": "We have no test against measurement on compounds of At, and in our tests on ten ionic halides to which it gave 4 to 6 eV, HSE06 was 1.1 to 2.6 eV narrower than the measured band gap."}, "notes": ["HSE06's band edges were sought on its k-mesh, at points where the ground state's bands lie at or near their edges, and where its own levels pointed to a narrower gap. So a place that symmetry doesn't fix is usually taken from those bands, and is only rough.", "Real 4f levels can lie within the gap, and absorb light below it.", "Coordinates of k are in the reciprocal axes of the conventional cell.", "The remaining notes are on the crystal's structure and ground state.", "Nearly all the compounds of At from which the hull is built are copies of like elements' compounds, so a missing competing phase is likelier than usual.", "Pr is calculated as trivalent, with its 4f electrons held in the core, so their moment and levels are left out. Its PAW file is pslibrary's, regenerated with an added f projector that was set by agreement with VASP.", "Spin–orbit coupling, left out unless a result names it, is strong in At. In our r²SCAN tests it raised four astatides' formation energies by 0.2 eV per At atom, lowered KAtF₄'s by as much, and narrowed the astatides' gaps by up to 0.9 eV.", "The ground state's values with spin–orbit coupling are our DFT code's without it, plus the changes that VASP finds in r²SCAN, since our DFT code can't add it with our PAW files that hold 4f electrons in the core."], "caution": "The crystal's structure or ground state is in some doubt; see the notes after the results.", "values": {"band_gap_eV": 3.2, "gap_type": "indirect", "valence_top_at": "zone-boundary point k = (0, 0, 1.5)", "conduction_bottom_at": "near k = (0.14, 0.12, 0)", "least_direct_gap_eV": 3.45, "least_direct_gap_at": "zone-boundary point k = (0, 0, 1.5)", "band_gap_with_spin_orbit_eV": 2.57, "least_direct_gap_with_spin_orbit_eV": 2.8}, "structure": {"cell": {"a": 4.199, "c": 24.085}, "sites": [["Pr", "3a", 0, 0, 0], ["H", "3a", 0, 0, 0.3333], ["At", "3a", 0, 0, 0.5723], ["At", "3a", 0, 0, 0.7609]], "relaxed_in": "r²SCAN+rVV10", "starting_structure": "a guess, made by putting other elements into another crystal's structure, with its cell estimated from like compounds, by learned potentials and a fit to DFT's volumes"}, "ground_state": {"method": "r²SCAN+rVV10", "program": "our DFT code", "energy_above_hull_meV_per_atom": 0, "band_gap_eV": 2.82, "band_gap_with_spin_orbit_eV": 2.19, "magnetic_order_without_4f_moments": "none"}, "notes_on_the_results": {"notes": ["The gap with spin–orbit coupling is HSE06's, less the 0.63 eV that the coupling takes from the gap in VASP's r²SCAN on this structure. That is only an estimate, and may be too wide, since VASP's band edges weren't searched for. The least direct gap with it is estimated in the same way. The coupling can't be added in our DFT code, since our PAW files with 4f electrons in the core are only scalar-relativistic.", "The remaining notes are on the crystal's structure and ground state.", "The ground state's band edges weren't searched for again with spin–orbit coupling, so its gap with that may be too wide."]}, "run_times": {"this_property": ["Our DFT code, HSE06 single point with band energies (4 atoms, 100 k-points, bands at 2 k-points): 34 s on 16 vCPUs (Intel Xeon)."]}}